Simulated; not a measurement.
{"formula": "Nd2MoC2", "space_group": "P4_2/mnm", "property": "optical response and colour of a metal", "method": {"name": "r²SCAN", "program": "our DFT code", "known_error": "In our tests on 21 metals, its reflectance near 633 nm missed the measured one by 4 percentage points in the median, but by 19 to 28 in copper, TiN and AuAl₂, and in an earlier test by 38 in VN."}, "notes": ["The spectrum is that of independent particles, without local fields or spin–orbit coupling. The free electrons' damping isn't calculated, but taken as 0.1 eV. The transitions between bands are smeared by 0.1 eV, and their lifetimes, which would smooth peaks and dips, are left out.", "A reflectance is a flat surface's at normal incidence, and the colour is that of its mirror reflection in daylight. They and ε are means over polarisations. The film is free-standing and has that mean ε, and the sunlight is AM1.5G. The sphere is far smaller than the wavelength, and a value for a range is a mean over photon energy.", "The 4f electrons of Nd are held in the core, so every transition from or to them is missing.", "The lowest plasmon is taken as the first energy at which ε₁ rises through zero with an ε₂ under 2, or under 5 if that zero is sharp. The strongest peak of energy loss can lie far higher. Over 8 eV ε₁ often grazes zero, so the plasmon can be many eV wide, and another zero could have counted. Its energy hasn't been tested against measurement.", "The remaining notes are on the crystal's structure and ground state.", "Nd is calculated as trivalent, with its 4f electrons held in the core, so their moment and levels are left out. Its PAW file is pslibrary's, regenerated with an added f projector that was set by agreement with VASP."], "values": {"unscreened_plasma_energy_of_free_electrons_eV": 2.03, "least_unscreened_plasma_energy_over_polarisations_eV": 1.26, "polarisation_of_plasmon_and_onset": "across c", "interband_onset_eV": null, "reflectance_percent": {"450 nm": 42, "550 nm": 43, "633 nm": 47, "650 nm": 48}, "permittivity_at_633_nm": {"ε1": 2.6, "ε2": 15}, "interband_ε2": {"0.5 eV": 35, "0.75 eV": 39, "1 eV": 39, "1.25 eV": 25, "1.5 eV": 22, "2 eV": 14, "3 eV": 13, "5 eV": 10}, "colour_CIELAB": {"L*": 72, "a*": 2, "b*": 2, "C*": 3}, "sunlight_absorbed_by_an_opaque_piece_percent": 49, "daylight_through_a_10_nm_film_percent": 31, "absorption_of_a_small_sphere_in_water_um2_per_um3": {"400 to 700 nm": 15, "700 to 1350 nm": 5.5}, "mean_interband_ε2_from_800_to_2500_nm": 32}, "structure": {"cell": {"a": 5.831, "c": 10.368}, "sites": [["Nd", "8j", 0.1974, 0.1974, 0.3445], ["Mo", "4f", 0.1755, 0.1755, 0], ["C", "4c", 0, 0.5, 0], ["C", "4e", 0, 0, 0.1431]], "relaxed_in": "r²SCAN", "starting_structure": "a calculated one from the Materials Project"}, "ground_state": {"method": "r²SCAN", "program": "our DFT code", "energy_above_hull_meV_per_atom": 0, "magnetic_order_without_4f_moments": "none"}, "notes_on_the_results": {"notes": ["The free electrons' plasma energy is 2.03 eV (2.3 across c and 1.3 along c). The plasmon is given for light polarised across c, where the crystal conducts best. That polarisation's ε₁ first rises through zero at 0.47 eV, but with an ε₂ of 52 that is too damped to count as a plasmon. The lowest zero that is sharp, or has little loss, is the plasmon at 15.21 eV.", "Up to 8 eV, the mean ε₂ of the transitions between bands has a local peak of 41 at 0.9 eV. For light polarised across c, the ε₂ of the transitions between bands is already over 1 at 0.3 eV, the lowest energy that is looked at, so no onset is given. A clear window, in which it stays under 1 just above the plasmon, is looked for only where the plasmon lies under 5 eV.", "At 633 nm, depending on the polarisation, it reflects 49% across c and 43% along c, a contrast of 6 points.", "The absorption of a small sphere of it in water has no strong, clear peak between 0.5 and 5 eV, but rises to 48 μm² per μm³ by 5 eV. The sphere's plasmon needs ε₁ near −3.5 and a small ε₂.", "From 5.15 eV to 5.68 eV, ε₁ is negative for one polarisation and positive for another, and that is the widest of several such stretches. But to count as hyperbolic it has to be larger in size than ε₂ in both, and no such range is 0.05 eV wide. Within that stretch it comes nearest at 5.52 eV, where ε is 0.41 + 8.6i across c and −2.4 + 9.8i along c."]}, "run_times": {"this_property": ["Our DFT code, r²SCAN single point with independent-particle optics (20 atoms, 192 k-points, 164 empty bands): 59 min on 4 vCPUs (AMD EPYC)."]}}